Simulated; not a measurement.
{"title": "Mg dissolved in Ti₅Si₃", "series": ["Guests in Ti₅Si₃, between the sites", "Guests in Ti₅Si₃, on the Si site", "Guests in Ti₅Si₃, on the Ti site", "Mg in silicides, between the sites", "Mg in silicides, on a metal's site", "Mg in silicides, on a non-metal's site"], "method": "Plane-wave PAW DFT in our DFT code, in a neutral periodic cell of the ideal crystal, of fixed size, at 0 K, with no zero-point energy or spin–orbit coupling. The learned potential PET-OMat-S 1.0 proposed starting structures, and gives none of the values. r²SCAN relaxed them with quicker settings: a 2×2×2 k-mesh, a smearing of 0.2 eV, coarser grids, larger cores for a host's late metals, and plane waves that fade out around 390 eV. r²SCAN's energies are single points at those structures, on a 5×5×5 mesh (interpolated from a coarser one) with that cutoff at 390 eV and a search for lower electronic and magnetic states, and are extrapolated from a smearing of 0.1 eV to none. PBEsol, RPBE and optB86b-vdW gave single points on the coarse mesh, with spin only where r²SCAN has moments and with those structures stretched to each one's own lattice, and take r²SCAN's correction for the mesh.", "definitions": "A solution energy is that of putting one guest atom in the crystal, and is positive where that costs energy. The guest comes from hexagonal close-packed Mg. A removed host atom goes to a reservoir at either of two limits. Each is where the host meets that pure element (hexagonal close-packed Ti; diamond-cubic Si) or, if that comes first, where the other element's vacancies cost nothing. Each method has its own limits, which are named as in r²SCAN. These are outer bounds, which ignore antisites, the host's other compounds and any that the guest would form. A relaxation volume is by how much the defect would swell the crystal at a fixed shape (which the bulk modulus also assumes), from the cell's pressure. The strain energy is roughly what that swelling would take off the solution energy, and hasn't been taken off. A route's highest saddle includes the making of any vacancy, and so is its activation energy in equilibrium, along its easiest direction. Routes and sites that aren't listed aren't compared, and may be lower.", "known_errors": "These solution energies haven't been checked against measurements. Interstitials' barriers in compounds haven't been checked against measurements. In compounds, activation energies were on average 51% off the measured ones, and 9 of 10 were too high. That misses our mark for the values. In tests, a final mesh 1.6 times as dense moved 9 solution energies by 0.03 eV on average (0.9% of their size, and 0.06 eV at most). Cells of twice the size moved 15 solution energies by 0.05 eV on average (1.4% of their size, and 0.19 eV at most). VASP in our DFT code's place moved 9 solution energies by 0.01 eV on average (0.3% of their size, and 0.03 eV at most).", "doubts": ["Some of these results are doubtful; see the notes after them."], "host": {"name": "Ti₅Si₃", "structure": "Mn₅Si₃ type", "space_group": "P6_3/mcm (193)", "r²SCAN lattice constants, Å": [7.444, 7.444, 5.113], "r²SCAN bulk modulus, GPa": 148, "supercell": "144 sites, at least 12.89 Å from their images", "formation energy, eV per atom": {"r²SCAN": -0.81, "PBEsol": -0.84, "RPBE": -0.75, "optB86b-vdW": -0.78}, "r²SCAN chemical potentials, in eV from the pure elements'": {"Ti-rich": {"Ti": 0.0, "Si": -2.17}, "Si-rich": {"Ti": -1.3, "Si": 0.0}}}, "sites": {"on the Ti site": {"solution energy, eV": {"against pure Ti": {"r²SCAN": 1.45, "PBEsol": 1.43, "RPBE": 1.34, "optB86b-vdW": 1.35}, "Ti-rich": {"r²SCAN": 1.45, "PBEsol": 1.43, "RPBE": 1.34, "optB86b-vdW": 1.35}, "Si-rich": {"r²SCAN": 0.15, "PBEsol": 0.09, "RPBE": 0.14, "optB86b-vdW": 0.11}}, "agreement": "r²SCAN, PBEsol, RPBE and optB86b-vdW put its value against pure Ti from 1.34 to 1.45 eV, a spread of 8% of r²SCAN's value.", "in r²SCAN": {"guest's nearest atoms' distances, Å": {"Si": [2.59, 2.59, 2.83, 2.91, 2.92], "Ti": [3.14, 3.15, 3.16, 3.16, 3.16, 3.17, 3.18, 3.18, 3.18, 3.18]}, "guest's moment, μB": 0.0, "relaxation volume, Å³": 3.5, "those distances in the perfect crystal, Å": {"Si": [2.56, 2.56, 2.66, 2.77, 2.77], "Ti": [3.12, 3.12, 3.12, 3.12, 3.16, 3.16, 3.16, 3.16, 3.23, 3.23]}, "guest's distance from the site, Å": 0.12, "largest move of a host atom, Å": 0.11, "strain energy of the fixed cell, eV": 0.0, "atoms around the guest (x y z from it, Å)": "Si 2.10 1.52 0.00; Si -2.37 -1.06 0.00; Si 1.42 -2.45 0.00; Si 0.59 -1.03 2.66; Si 0.59 -1.03 -2.66; Ti 0.06 3.14 0.00; Ti -2.76 1.52 0.00; Ti -1.81 -0.10 2.60; Ti 0.99 1.51 2.60; Ti -1.81 -0.10 -2.60; Ti 0.99 1.51 -2.60; Ti -0.85 -2.78 1.29; Ti -0.85 -2.78 -1.29; Ti 2.83 -0.65 1.29; Ti 2.83 -0.65 -1.29", "each Wyckoff site's energy over the lowest, with the quicker settings, eV": [["4d", 0.43], ["6g", 0.0]]}}, "on the Si site": {"solution energy, eV": {"against pure Si": {"r²SCAN": 3.62, "PBEsol": 3.74, "RPBE": 3.4, "optB86b-vdW": 3.52}, "Ti-rich": {"r²SCAN": 1.44, "PBEsol": 1.5, "RPBE": 1.39, "optB86b-vdW": 1.45}, "Si-rich": {"r²SCAN": 3.62, "PBEsol": 3.74, "RPBE": 3.4, "optB86b-vdW": 3.52}}, "agreement": "r²SCAN, PBEsol, RPBE and optB86b-vdW put its value against pure Si from 3.40 to 3.74 eV, a spread of 9% of r²SCAN's value.", "in r²SCAN": {"guest's nearest atoms' distances, Å": {"Ti": [2.67, 2.67, 2.69, 2.69, 2.69, 2.69, 2.77, 2.9, 2.9], "Si": [2.92, 2.92]}, "guest's moment, μB": 0.0, "relaxation volume, Å³": 7.8, "those distances in the perfect crystal, Å": {"Ti": [2.56, 2.56, 2.63, 2.63, 2.63, 2.63, 2.66, 2.77, 2.77], "Si": [3.02, 3.02]}, "guest's distance from the site, Å": 0.05, "largest move of a host atom, Å": 0.16, "strain energy of the fixed cell, eV": 0.01, "atoms around the guest (x y z from it, Å)": "Ti -0.37 -2.64 0.00; Ti 2.47 -1.00 0.00; Ti -2.32 -0.43 1.31; Ti 1.53 1.79 -1.31; Ti 1.53 1.79 1.31; Ti -2.32 -0.43 -1.31; Ti -1.39 2.40 0.00; Ti 0.58 -1.00 -2.66; Ti 0.58 -1.00 2.66; Si -0.77 1.33 2.47; Si -0.77 1.34 -2.47"}}, "added, as an interstitial": {"solution energy, eV": {"r²SCAN": 2.86, "PBEsol": 2.66, "RPBE": 2.68, "optB86b-vdW": 2.58}, "agreement": "r²SCAN, PBEsol, RPBE and optB86b-vdW put it from 2.58 to 2.86 eV, a spread of 10% of r²SCAN's value.", "in r²SCAN": {"form": "The guest lies off the sites, 2.26 Å from the nearest.", "guest's nearest atoms' distances, Å": {"Ti": [2.55, 2.55, 2.55, 2.55, 2.55, 2.55], "Si": [3.13, 3.13, 3.13, 3.13, 3.14, 3.14]}, "guest's moment, μB": 0.0, "relaxation volume, Å³": 17.5, "atoms around the guest (x y z from it, Å)": "Ti 1.04 -1.80 -1.47; Ti -1.04 1.80 1.47; Ti -1.04 -1.80 1.47; Ti 2.08 0.00 1.47; Ti 1.04 1.80 -1.47; Ti -2.08 0.00 -1.47; Si 1.44 2.49 1.25; Si -1.44 -2.49 -1.25; Si -2.87 0.00 1.25; Si 2.87 0.00 -1.25; Si -1.44 2.49 -1.25; Si 1.44 -2.49 1.25", "strain energy of the fixed cell, eV": 0.06}}}, "compared": {"Ti-rich": {"lowest of these sites": {"r²SCAN": "Si site", "PBEsol": "Ti site", "RPBE": "Ti site", "optB86b-vdW": "Ti site"}, "each route's highest saddle over the guest on its lowest site, eV": {"as an interstitial": {"r²SCAN": 2.38, "PBEsol": 2.23, "RPBE": 2.39, "optB86b-vdW": 2.22}, "by Ti vacancies": {"r²SCAN": 5.6, "PBEsol": 5.65, "RPBE": 5.14, "optB86b-vdW": 5.42}}, "lowest of these routes": {"r²SCAN": "as an interstitial", "PBEsol": "as an interstitial", "RPBE": "as an interstitial", "optB86b-vdW": "as an interstitial"}}, "Si-rich": {"lowest of these sites": {"r²SCAN": "Ti site", "PBEsol": "Ti site", "RPBE": "Ti site", "optB86b-vdW": "Ti site"}, "each route's highest saddle over the guest on its lowest site, eV": {"as an interstitial": {"r²SCAN": 3.68, "PBEsol": 3.57, "RPBE": 3.59, "optB86b-vdW": 3.46}, "by Ti vacancies": {"r²SCAN": 4.3, "PBEsol": 4.31, "RPBE": 3.94, "optB86b-vdW": 4.18}}, "lowest of these routes": {"r²SCAN": "as an interstitial", "PBEsol": "as an interstitial", "RPBE": "as an interstitial", "optB86b-vdW": "as an interstitial"}}}, "notes_on_the_results": {"doubts": ["The route by Ti vacancies has doubts, which its own record lists."]}, "run_times": ["r²SCAN relaxation of the perfect supercell, in our DFT code (144 atoms): 132 s on 16 vCPUs (AMD EPYC).", "r²SCAN single points at the full cutoff, on the fine mesh with a search for lower electronic states, and on the coarse mesh, in our DFT code, 7 runs (144 to 145 atoms): 1,085 to 4,176 s each on 32 vCPUs (AMD EPYC, Intel Xeon).", "single points in PBEsol, RPBE, optB86b-vdW, in our DFT code, 4 runs (144 to 145 atoms): 230 to 3,624 s each on 8 vCPUs (AMD EPYC).", "relaxations of a reference crystal or molecule in each functional, in our DFT code, 8 runs (2 to 16 atoms): 5 to 34 s each on 8 vCPUs (AMD EPYC).", "a search for single sites' forms with the learned potential PET-OMat-S 1.0, which only proposes structures, 2 runs (144 atoms): 33 to 65 s each on 4 vCPUs (AMD EPYC).", "r²SCAN relaxations of one site, in our DFT code, 2 runs (144 atoms): 119 to 387 s each on 8 vCPUs (AMD EPYC, Intel Xeon).", "a search for forms and paths with the learned potential PET-OMat-S 1.0, which only proposes structures (145 atoms): 763 s on 8 vCPUs (Intel Xeon).", "a stretch of the search for the lowest path, which is many r²SCAN relaxations and elastic bands, in our DFT code, 2 runs (145 atoms): 937 to 4,187 s each on 16 vCPUs (Intel Xeon)."]}